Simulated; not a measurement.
{"formula": "MgRh7", "space_group": "Fm-3m", "property": "orbital make-up of the electronic states", "method": {"name": "r²SCAN, with Löwdin's projections of the states", "program": "our DFT code", "known_error": "In our tests on 61 crystals, our DFT code and VASP agreed within 0.05 eV on a centre and 1 point on a share nine times in ten, but another choice of orbitals often changes a share by 10 to 60% of itself, and typically moves a centre by 0.1 eV, or by 0.3 for an early metal's d and 0.7 for a metal's p."}, "notes": ["Our DFT code projects the states on free atoms' orbitals, made orthogonal by Löwdin's method, and our own script averages over energy, so counts and shares are approximate.", "A shell's centre is the mean energy of the middle 80% of its filled states, over all its element's atoms, and its marks are the means around their 10% and 90% points. Its count includes its share of the bonds, so a formally empty shell has one too.", "Energies are from the Fermi level, and states are counted down to −12 eV. A shell may have gaps between its marks, so its centre is a mean and needn't be a level. Weight in a distant band can pull a mark far out, and the centre too.", "Densities of states are of both spins, and are converged to about 5%, except beside narrow peaks and in dips. Those at the Fermi level are averaged over about 0.1 eV, so beside a steep edge they take in its tail.", "The rest of the states lies in shells that aren't named, such as most elements' outer s, or in no orbital, as between the atoms. Most metals' empty p shells aren't projected on, so their neighbours' counts and shares take in part of that weight."], "structure": {"cell": {"a": 7.627}, "sites": [["Mg", "4a", 0, 0, 0], ["Rh", "4b", 0.5, 0.5, 0.5], ["Rh", "24d", 0, 0.25, 0.25]], "relaxed_in": "r²SCAN", "starting_structure": "a calculated one from the Alexandria database"}, "values": {"filled_shells": {"Rh 4d": {"electrons_per_atom": 8.2, "centre_eV": -2.82, "lower_mark_eV": -5.1, "upper_mark_eV": -0.7}}, "states_at_the_fermi_level_per_eV_per_atom": 0.98, "mean_states_per_eV_per_atom_in_ranges_from_the_fermi_level": {"−1.5 to 0 eV": 1.4, "−0.3 to 0 eV": 1.05, "0 to 0.3 eV": 0.92, "0 to 1.5 eV": 0.84}, "shares_at_the_fermi_level_percent": {"Rh 4d": 92, "the rest": 8}, "states_at_the_fermi_level_per_eV_per_atom_of_its_element": {"Rh 4d": 1.03}}, "ground_state": {"method": "r²SCAN", "program": "our DFT code", "energy_above_hull_meV_per_atom": 0, "magnetic_order": "none"}, "notes_on_the_results": {"notes": ["Within 1.5 eV of the Fermi level the density of states, per eV and atom and averaged over about 0.1 eV, is highest (1.83) at −1.00 eV. Within 1.5 eV of the Fermi level it is lowest (0.26) at the upper end of that range."]}, "run_times": {"this_property": ["Our DFT code, r²SCAN single point with density of states (8 atoms, 8×8×8 k-mesh, 15×15×15 k-mesh for the density of states): 26 s on 4 vCPUs (AMD EPYC)."]}}